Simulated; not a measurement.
{"formula": "Ho3Ag4Sn4", "space_group": "Immm", "property": "orbital make-up of the electronic states", "method": {"name": "r²SCAN, with Löwdin's projections of the states", "program": "our DFT code", "known_error": "In our tests on 61 crystals, our DFT code and VASP agreed within 0.05 eV on a centre and 1 point on a share nine times in ten, but another choice of orbitals often changes a share by 10 to 60% of itself, and typically moves a centre by 0.1 eV, or by 0.3 for an early metal's d and 0.7 for a metal's p."}, "notes": ["Our DFT code projects the states on free atoms' orbitals, made orthogonal by Löwdin's method, and our own script averages over energy, so counts and shares are approximate.", "A shell's centre is the mean energy of the middle 80% of its filled states, over all its element's atoms, and its marks are the means around their 10% and 90% points. Its count includes its share of the bonds, so a formally empty shell has one too.", "Energies are from the Fermi level, and states are counted down to −12 eV, or −17 for Ho 5d, Sn 5s and Sn 5p. A shell may have gaps between its marks, so its centre is a mean and needn't be a level. Weight in a distant band can pull a mark far out, and the centre too.", "Densities of states are of both spins, and are converged to about 5%, except beside narrow peaks and in dips. Those at the Fermi level are averaged over about 0.1 eV, so beside a steep edge they take in its tail.", "The rest of the states lies in shells that aren't named, such as most elements' outer s, or in no orbital, as between the atoms. Most metals' empty p shells aren't projected on, so their neighbours' counts and shares take in part of that weight.", "The d shell of Ho is wide enough to take in part of the neighbours' states, so its weight in the filled states and at the Fermi level can be too high.", "These states are calculated without spin–orbit coupling, which would split Sn 5p.", "The remaining notes are on the crystal's structure and ground state.", "Ho is calculated as trivalent, with its 4f electrons held in the core, so their moment and levels are left out. Its PAW file is pslibrary's, regenerated with an added f projector that was set by agreement with VASP.", "r²SCAN puts grey tin, the reference for Sn, about 0.1 eV per atom too far below white tin, the metal (against the real difference in Mehl et al., arXiv:2010.07168). So a metal's formation energy can be about 0.1 eV too high for each Sn atom, as our fit to measured intermetallics also finds, with a wide scatter. That changes its energy above the hull only where elemental Sn is a competing phase.", "The ground state's values with spin–orbit coupling are our DFT code's without it, plus the changes that VASP finds in r²SCAN, since our DFT code can't add it with our PAW files that hold 4f electrons in the core."], "structure": {"cell": {"a": 4.536, "b": 7.322, "c": 15.165}, "sites": [["Ho", "2a", 0, 0, 0], ["Ho", "4j", 0.5, 0, 0.3715], ["Ag", "8l", 0, 0.3013, 0.3281], ["Sn", "4h", 0, 0.1958, 0.5], ["Sn", "4i", 0, 0, 0.2142]], "relaxed_in": "r²SCAN", "starting_structure": "a calculated one from the Materials Project"}, "values": {"filled_shells": {"Ho 5d": {"electrons_per_atom": 2.1, "centre_eV": -2.3, "lower_mark_eV": -7.0, "upper_mark_eV": -0.4}, "Ag 4d": {"electrons_per_atom": 9.8, "centre_eV": -5.43, "lower_mark_eV": -6.1, "upper_mark_eV": -4.3}, "Sn 5s": {"electrons_per_atom": 1.4, "centre_eV": -7.94, "lower_mark_eV": -9.4, "upper_mark_eV": -3.3}, "Sn 5p": {"electrons_per_atom": 3.2, "centre_eV": -2.77, "lower_mark_eV": -6.0, "upper_mark_eV": -0.8}}, "states_at_the_fermi_level_per_eV_per_atom": 0.21, "mean_states_per_eV_per_atom_in_ranges_from_the_fermi_level": {"−1.5 to 0 eV": 0.48, "−0.3 to 0 eV": 0.25, "0 to 0.3 eV": 0.19, "0 to 1.5 eV": 0.32}, "shares_at_the_fermi_level_percent": {"Ho 5d": 52, "Sn 5p": 31, "Ag 4d": 7, "Sn 5s": 2, "the rest": 7}, "states_at_the_fermi_level_per_eV_per_atom_of_its_element": {"Ho 5d": 0.4, "Ag 4d": 0.041, "Sn 5s": 0.014, "Sn 5p": 0.18}}, "ground_state": {"method": "r²SCAN", "program": "our DFT code", "energy_above_hull_meV_per_atom": 17, "magnetic_order_without_4f_moments": "none"}, "notes_on_the_results": {"notes": ["Within 1.5 eV of the Fermi level the density of states, per eV and atom and averaged over about 0.1 eV, is highest (0.80) at −1.40 eV. It stays above half of that from −1.93 to −0.63 eV, which reaches beyond those 1.5 eV. Within 1.5 eV of the Fermi level it is lowest (0.18) at +0.15 eV."]}, "run_times": {"this_property": ["Our DFT code, r²SCAN single point with density of states (11 atoms, 8×8×8 k-mesh, 15×15×15 k-mesh for the density of states): 78 s on 16 vCPUs (AMD EPYC)."]}}